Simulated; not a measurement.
{"formula": "C11H13NO2", "space_group": "C2", "property": "orbital make-up of the electronic states", "method": {"name": "r²SCAN+rVV10, with Löwdin's projections of the states", "program": "our DFT code", "known_error": "In our tests on 61 crystals, our DFT code and VASP agreed within 0.05 eV on a centre and 1 point on a share nine times in ten, but another choice of orbitals often changes a share by 10 to 60% of itself, and typically moves a centre by 0.1 eV, or by 0.3 for an early metal's d and 0.7 for a metal's p."}, "notes": ["Our DFT code projects the states on free atoms' orbitals, made orthogonal by Löwdin's method, and our own script averages over energy, so counts and shares are approximate.", "A shell's centre is the mean energy of the middle 80% of its filled states, over all its element's atoms, and its marks are the means around their 10% and 90% points. Its count includes its share of the bonds, so a formally empty shell has one too.", "What a shell has below the lowest energy that is counted, as in the 2s bands of N, O and F, is left out, so its count can be short.", "Energies are from the valence-band top, and states are counted down to −12 eV. A shell may have gaps between its marks, so its centre is a mean and needn't be a level. Weight in a distant band can pull a mark far out, and the centre too.", "The shares of the highest filled and the lowest empty state are means over any states that are degenerate with them. Those within 0.3 eV can differ, since a flatter band nearby can outweigh that state.", "The rest of the states lies in shells that aren't named, such as most elements' outer s, or in no orbital, as between the atoms.", "The remaining notes are on the crystal's structure and ground state.", "In a crystal of molecules, the gap in r²SCAN+rVV10 was typically 35 to 45% narrower than by G₀W₀ in our tests."], "structure": {"cell": {"a": 14.744, "b": 5.972, "c": 11.757, "beta": 120}, "sites": [["C", "4c", 0.0076, 0, 0.2247], ["C", "4c", 0.0224, 0.8335, 0.3297], ["C", "4c", 0.0371, 0.6488, 0.7014], ["C", "4c", 0.1013, 0.9805, 0.896], ["C", "4c", 0.1074, 0.8784, 0.4642], ["C", "4c", 0.1233, 0.5924, 0.8362], ["C", "4c", 0.1228, 0.739, 0.9422], ["C", "4c", 0.1225, 0.0886, 0.5234], ["C", "4c", 0.1793, 0.7121, 0.5389], ["C", "4c", 0.2033, 0.1217, 0.651], ["C", "4c", 0.2305, 0.4438, 0.2828], ["H", "4c", 0.0248, 0.5343, 0.6227], ["H", "4c", 0.0171, 0.1717, 0.2627], ["H", "4c", 0.0624, 0.682, 0.9638], ["H", "4c", 0.0702, 0.2252, 0.4691], ["H", "4c", 0.0862, 0.0677, 0.0468], ["H", "4c", 0.1183, 0.4163, 0.8577], ["H", "4c", 0.1474, 0.0533, 0.2475], ["H", "4c", 0.1576, 0.0295, 0.8652], ["H", "4c", 0.1658, 0.4613, 0.1829], ["H", "4c", 0.1747, 0.5482, 0.4961], ["H", "4c", 0.199, 0.6109, 0.8401], ["H", "4c", 0.1983, 0.7288, 0.0329], ["H", "4c", 0.2163, 0.2831, 0.6989], ["O", "4c", 0.0847, 0.9613, 0.1874], ["O", "4c", 0.1137, 0.1344, 0.9941], ["N", "4c", 0.2423, 0.2429, 0.3386]], "relaxed_in": "r²SCAN+rVV10", "starting_structure": "a measured one from the Crystallography Open Database"}, "values": {"filled_shells": {"C 2p": {"electrons_per_atom": 2.8, "centre_eV": -4.84, "lower_mark_eV": -9.4, "upper_mark_eV": -1.2}, "H 1s": {"electrons_per_atom": 0.7, "centre_eV": -5.45, "lower_mark_eV": -9.8, "upper_mark_eV": -2.0}, "O 2p": {"electrons_per_atom": 4.8, "centre_eV": -3.33, "lower_mark_eV": -8.0, "upper_mark_eV": -0.5}, "N 2p": {"electrons_per_atom": 3.5, "centre_eV": -4.12, "lower_mark_eV": -9.6, "upper_mark_eV": -1.2}}, "shares_within_0.3_eV_of_the_valence_band_top_percent": {"C 2p": 60, "O 2p": 29, "H 1s": 6, "N 2p": 1, "the rest": 2}, "shares_within_0.3_eV_of_the_conduction_band_bottom_percent": {"C 2p": 71, "N 2p": 22, "H 1s": 1, "the rest": 6}, "shares_of_the_highest_filled_state_percent": {"C 2p": 71, "O 2p": 18, "H 1s": 8, "N 2p": 1, "the rest": 2}, "shares_of_the_lowest_empty_state_percent": {"C 2p": 70, "N 2p": 23, "H 1s": 1, "the rest": 6}}, "ground_state": {"method": "r²SCAN+rVV10", "program": "our DFT code", "energy_above_hull_meV_per_atom": 185, "magnetic_order": "none"}, "notes_on_the_results": {"notes": ["The remaining notes are on the crystal's structure and ground state.", "Its volume ends 8% smaller than in the measured structure from which it began. The calculation leaves out thermal and zero-point expansion."]}, "run_times": {"this_property": ["Our DFT code, r²SCAN+rVV10 single point with density of states (54 atoms, 5×5×5 k-mesh, 11×11×11 k-mesh for the density of states): 5.7 min on 16 vCPUs (AMD EPYC)."]}}